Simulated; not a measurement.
{"subject": "Diffusion of one Co adatom on Pt(111) with a quarter monolayer of O", "series": ["Adatoms on Pt(111) with a quarter monolayer of O, in which the adatom changes", "Co adatoms on Pt(111), with a quarter monolayer of an adsorbate, in which the adsorbate changes"], "substrate": "The cell has Pt₆₄O₄ and one adatom, in 11.10 × 11.10 Å at 60°, and is 23.5 Å high. It was cut from the fcc crystal (a = 3.926 Å in r²SCAN+rVV10), with close-packed rows along x, and its lowest 32 atoms are held. The added element's arrangement is a chosen model, p(2×2) and begun in the fcc hollows, and wasn't compared with others, such as mixed, clustered or misfitted ones. The clean slab was relaxed in each semilocal method, also from one random shake, which found nothing lower by over 0.02 eV. No other reconstruction was tried, whatever the real face does.", "method": {"r²SCAN+rVV10": "Plane-wave PAW in the DFT code, with a cutoff of 570 eV (the middle of a smooth one), 3 × 3 k-points centred on Γ, Gaussian smearing of 0.15 eV extrapolated to zero, and a dipole correction. Spin is collinear, with a free moment. Each site and saddle is converged to 0.03 eV/Å on DFT's own forces, and each saddle's DFT curvature along its path is negative or nearly zero, unless a doubt says otherwise. Forces had an SCF tolerance of 1e-6 eV an atom, which is looser than the default. Each energy had the default, and the program's search for lower electronic states.", "PBEsol": "Converged in the same way at its own lattice constant (-0.2%), with a cutoff of 510 eV. Its points began at r²SCAN+rVV10's, and it had no search of its own for other sites or paths.", "RPBE": "Converged in the same way at its own lattice constant (+1.7%), with a cutoff of 510 eV. Its points began at r²SCAN+rVV10's, and it had no search of its own for other sites or paths.", "search": "The learned potential PET-MAD-S v1.6.0 and then PET-OMat-S v1.0.0, corrected to this case's 56 r²SCAN+rVV10 points, proposed the structures. From 11 unlike places it found 13 sites and traced 12 paths between sites. Exchange with the surface's atoms isn't covered. Every energy here is DFT's, but which sites a saddle joins, and the stability of each point in other directions, rest on that corrected potential.", "left_out": "The energies have no zero-point or thermal part, and no spin–orbit coupling. The cell is neutral, and the surface has no defects but those named."}, "known_errors": ["No measurement on a strained, capped, alloyed or partly covered metal was compared. Against 87 measured barriers on flat faces, mostly of metals, r²SCAN+rVV10's median error is 26% (0.08 eV), more often too high than too low, which misses our mark of 20%. Between cases that share an adatom or a substrate and differ by over 0.1 eV, it has the right order in 169 of 186 pairs, with a mean error of 47% of the mean difference. The measurements have errors too, and those of different laboratories sometimes differ severalfold. On the 67 that all three have, the median errors are 25% in r²SCAN+rVV10, 26% in PBEsol and 19% in RPBE.", "Against 26 measured adsorption energies of metal atoms, nearly all on metals, r²SCAN+rVV10's median error is 26% (0.53 eV; always guessing the measured median gives 15%), and it binds too strongly in 21. That misses our mark of 10%.", "A harder search from other starts, begun on another potential, was made for 24 random cases of this sort. It changed none of 31 barriers by over 0.03 eV, and 2 more had a value in only one of the searches. Rearranged structures are only met by chance, and it met one over 0.1 eV below the usual search's lowest in 1 of those cases. In one its lowest site was 1.6 eV (20%) higher.", "In 15 random cases on flat metals, two more layers with a finer k-mesh and more vacuum changed barriers by a mean of 0.01 eV (2% of their mean size) and at most 0.03 eV, and adsorption energies by a mean of 0.04 eV (1% or less of their mean size) and at most 0.14 eV. In 1 case the larger cell gave no barrier. In one more the two cells' lowest sites were unlike structures, 2.8 eV apart.", "In 11 random cases on flat metals, a wider cell changed barriers by a mean of 0.01 eV (3% of their mean size) and at most 0.07 eV, and adsorption energies by a mean of 0.04 eV (1% of their mean size) and at most 0.11 eV. In one more the two cells' lowest sites were unlike structures, 1.1 eV apart."], "meanings": "An adsorption energy is from the clean slab and the free atom, and is negative where the atom binds. A barrier for hopping is the highest saddle on the lowest route that was found from the adatom's lowest site to a copy of it, less that site's energy. A structure counts as rearranged, and not as a site, if an atom of the slab has left its place, or if the adatom lies over 2 Å below where it would touch the slab from above (by covalent radii). The capping O isn't counted in that height, so a site may lie between the caps or under them. At a site the O may have moved to the next hollow, but not off the slab.", "doubts": ["Some of these results are doubtful; see the notes after them."], "energies_eV": {"adsorption energy": {"r²SCAN+rVV10": -4.613, "PBEsol": -5.647, "RPBE": -4.596}, "adsorption energy in the rearranged structure": {"r²SCAN+rVV10": -4.72}}, "not_found": ["The barrier for hopping in the easiest direction isn't given in r²SCAN+rVV10, PBEsol and RPBE, as r²SCAN+rVV10's lowest route runs below the site from which it starts, by a DFT point on its path, so the atom may be trapped on the way. That route's top lies 1.08, 1.47 and 1.49 eV above the site."], "agreement_between_methods": ["The adsorption energy spans 1.051 eV among these 3 methods, or 21% of their mean size.", "They agree on the sign of each energy that more than one of them gives."], "sites_and_saddles_in_r²SCAN+rVV10": {"lowest site": {"nearest_neighbours_A": "3 O at 1.68, 3 Pt at 2.74", "height_over_the_clean_slab's_outermost_atom_A": 1.09, "most_displaced_atom_of_the_slab": "O, by 1.78 Å, with its neighbours 1 Co at 1.68, 1 Pt at 1.97 Å", "adatom's_Bader_charge_e": 1.38, "adatom's_Hirshfeld_moment_muB": 1.0, "cell's_moment_muB": 2.69, "change_in_the_work_function_eV": -0.09, "atoms_around_the_adatom_A": "Co 0.00 0.00 0.00; O 1.44 0.83 -0.20; O -1.44 0.83 -0.20; O 0.00 -1.66 -0.20; Pt 0.00 -1.68 -2.17; Pt 1.45 0.84 -2.17; Pt -1.45 0.84 -2.17; Pt -2.79 -1.61 -2.34; Pt 2.79 -1.61 -2.34; Pt 0.00 3.23 -2.34"}, "saddle of the hop, whose barrier isn't given": {"energy_over_the_lowest_site_eV": 1.079, "nearest_neighbours_A": "2 O at 1.71, 1 O at 2.03, 1 Pt at 2.44", "height_over_the_clean_slab's_outermost_atom_A": 0.92, "most_displaced_atom_of_the_slab": "O, by 2.22 Å, with its neighbours 1 Co at 1.71, 1 Pt at 1.97 Å", "adatom's_Bader_charge_e": 1.28, "adatom's_Hirshfeld_moment_muB": -1.62, "cell's_moment_muB": 1.23, "change_in_the_work_function_eV": -0.17, "adatom's_rough_share_of_the_motion_along_the_path": 0.06, "atoms_around_the_adatom_A": "Co 0.00 0.00 0.00; O -1.60 0.62 -0.08; O -0.26 -1.69 -0.08; O 1.64 0.95 -0.72; Pt 0.53 0.30 -2.36; Pt -2.25 0.36 -1.92; Pt -0.81 -2.13 -1.92; Pt -0.83 2.77 -2.21; Pt 1.99 -2.11 -2.21; Pt 1.96 2.77 -2.03; Pt 3.39 0.31 -2.03"}, "rearranged structure": {"energy_over_the_lowest_site_eV": -0.108, "nearest_neighbours_A": "1 O at 1.71, 1 O at 1.72, 2 Pt at 2.47", "height_over_the_clean_slab's_outermost_atom_A": 0.73, "most_displaced_atom_of_the_slab": "O, by 2.14 Å, with its neighbours 1 Co at 1.71, 1 Pt at 2.00 Å", "adatom's_Bader_charge_e": 1.15, "adatom's_Hirshfeld_moment_muB": -1.97, "cell's_moment_muB": 1.19, "change_in_the_work_function_eV": 0.06, "atoms_around_the_adatom_A": "Co 0.00 0.00 0.00; O -0.03 1.70 0.10; O 0.03 -1.71 0.11; Pt -1.43 -0.04 -2.01; Pt 1.47 -0.10 -1.98; Pt -0.03 2.41 -1.77; Pt 0.06 -2.45 -1.75; Pt 2.72 2.31 -1.92; Pt -2.75 2.40 -1.94; Pt -2.73 -2.49 -1.90"}}, "clean_surface": {"work_function_eV": {"r²SCAN+rVV10": 5.88, "PBEsol": 5.82, "RPBE": 5.64}, "top_layer's_d_band_centre_from_the_Fermi_level_eV": {"r²SCAN+rVV10": {"Pt": -2.73}}}, "free_atom": {"moment_muB": {"r²SCAN+rVV10": 3.0, "PBEsol": 3.0, "RPBE": 3.0}}, "notes_on_the_results": {"doubts": ["The search met a structure in which the atom has gone beneath the surface, or displaced or reacted with its atoms, and which is 0.11 eV lower in r²SCAN+rVV10. So any barriers are those of a metastable adatom, and the barrier to that structure, which wasn't calculated, may be lower.", "In r²SCAN+rVV10 a path between sites that is lower than the hop leads down into a rearranged structure, on the corrected potential. It wasn't counted as a hop, so the atom may well sink or react before it hops, and no rates are given.", "For the clean slab, the program warned in r²SCAN+rVV10 that it couldn't rule out a lower magnetic state.", "The methods give the adatom unlike spins at its lowest site, with 1.0 μB in r²SCAN+rVV10, 0.0 μB in PBEsol and 0.2 μB in RPBE."]}, "run_times": ["r²SCAN+rVV10 relaxation of a bulk metal in the DFT code (1 atoms): 10 s on 8 vCPUs (AMD EPYC).", "r²SCAN+rVV10 relaxation of a clean slab (68 atoms): 1,327 s on 16 vCPUs (AMD EPYC).", "search for sites and paths on the learned potential PET-MAD-S v1.6.0 (69 atoms): 429 s on 8 vCPUs (AMD EPYC).", "r²SCAN+rVV10 single points that steer the search in the DFT code, 20 runs (69 atoms): 355 to 2,319 s each on 16 vCPUs (AMD EPYC, Intel Xeon).", "search for sites and paths on the learned potential PET-MAD-S v1.6.0, corrected to the DFT points so far (69 atoms): 1,984 s on 8 vCPUs (AMD EPYC).", "search for sites and paths on the learned potential PET-OMat-S v1.0.0, corrected to the DFT points so far, 2 runs (69 atoms): 264 to 286 s each on 16 vCPUs (AMD EPYC, Intel Xeon).", "r²SCAN+rVV10 points that settle a minimum, and its search for lower states, in the DFT code, 2 runs (69 atoms): 1,872 to 3,007 s each on 16 vCPUs (AMD EPYC, Intel Xeon).", "r²SCAN+rVV10 points that settle a saddle, and its search for lower states, in the DFT code, 2 runs (69 atoms): 2,036 to 3,477 s each on 16 vCPUs (Intel Xeon).", "search for sites and paths on the learned potential PET-OMat-S v1.0.0, corrected to the DFT points so far (69 atoms): 263 s on 8 vCPUs (AMD EPYC).", "r²SCAN+rVV10 single point of a clean slab, with the search for lower states, in the DFT code (68 atoms): 1,991 s on 16 vCPUs (Intel Xeon).", "r²SCAN+rVV10 states of a free atom in the DFT code (1 atoms): 275 s on 8 vCPUs (AMD EPYC).", "PBEsol relaxation of a bulk metal in the DFT code (1 atoms): 7 s on 8 vCPUs (AMD EPYC).", "PBEsol relaxation of a clean slab, 2 runs (68 atoms): 26 to 659 s each on 16 vCPUs (AMD EPYC, Intel Xeon).", "PBEsol single point of a clean slab, with the search for lower states, in the DFT code (68 atoms): 463 s on 16 vCPUs (AMD EPYC).", "PBEsol states of a free atom in the DFT code (1 atoms): 52 s on 8 vCPUs (AMD EPYC).", "PBEsol points that settle a minimum, and its search for lower states, in the DFT code (69 atoms): 461 s on 16 vCPUs (AMD EPYC).", "PBEsol points that settle a saddle, and its search for lower states, in the DFT code, 2 runs (69 atoms): 549 to 736 s each on 16 vCPUs (AMD EPYC).", "RPBE relaxation of a bulk metal in the DFT code (1 atoms): 8 s on 8 vCPUs (AMD EPYC).", "RPBE relaxation of a clean slab, 2 runs (68 atoms): 81 to 1,298 s each on 16 vCPUs (AMD EPYC, Intel Xeon).", "RPBE single point of a clean slab, with the search for lower states, in the DFT code (68 atoms): 526 s on 16 vCPUs (AMD EPYC).", "RPBE states of a free atom in the DFT code (1 atoms): 26 s on 8 vCPUs (AMD EPYC).", "RPBE points that settle a minimum, and its search for lower states, in the DFT code (69 atoms): 588 s on 16 vCPUs (AMD EPYC).", "RPBE points that settle a saddle, and its search for lower states, in the DFT code, 2 runs (69 atoms): 529 to 958 s each on 16 vCPUs (AMD EPYC)."]}